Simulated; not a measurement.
{"formula": "Sr2TiVO6", "space_group": "C2/m", "property": "orbital make-up of the electronic states", "method": {"name": "r²SCAN+U (U = 1.4 eV on Ti and 1 eV on V), with Löwdin's projections of the states", "program": "our DFT code", "known_error": "In our tests on eleven compounds of Cr to Ni, VASP's U, which acts on other orbitals than our DFT code's, gave the d states 1 to 9 points more of the valence edge, in one made the lowest empty state another band's, and moved the d states' centre up by up to 0.4 eV and the anion's p down by up to 0.6 in the five where those were compared, while another choice of orbitals often changes a share by 10 to 60% of itself."}, "notes": ["Our DFT code projects the states on free atoms' orbitals, made orthogonal by Löwdin's method, and our own script averages over energy, so counts and shares are approximate.", "A shell's centre is the mean energy of the middle 80% of its filled states, over all its element's atoms, and its marks are the means around their 10% and 90% points. Its count includes its share of the bonds, so a formally empty shell has one too.", "What a shell has below the lowest energy that is counted, as in the 2s bands of N, O and F, is left out, so its count can be short.", "Energies are from the valence-band top, and states are counted down to −12 eV. A shell may have gaps between its marks, so its centre is a mean and needn't be a level. Weight in a distant band can pull a mark far out, and the centre too.", "The U lowers the filled states of the shell that it acts on and raises the empty ones, so these figures depend on its size.", "The shares of the highest filled and the lowest empty state are means over any states that are degenerate with them. Those within 0.3 eV can differ, since a flatter band nearby can outweigh that state.", "The rest of the states lies in shells that aren't named, such as most elements' outer s, or in no orbital, as between the atoms. Most metals' empty p shells aren't projected on, so their neighbours' counts and shares take in part of that weight.", "The empty d shell of Sr is projected on for the shares, and not for the counts.", "The d shell of Sr is wide enough to take in part of the neighbours' states, so its weight in the filled states can be too high.", "The remaining notes are on the crystal's structure and ground state.", "r²SCAN+U can choose the wrong magnetic order, or give one to a crystal that really has none.", "A U can give moments to a compound with one d electron that really has none, as it does the metal SrVO₃, and VO₂, whose ions really pair.", "With a U, an order of the d orbitals can distort a crystal far more than it really does."], "caution": "The crystal's structure or ground state is in some doubt; see the notes after the results.", "structure": {"cell": {"a": 9.515, "b": 5.499, "c": 5.451, "beta": 124.85}, "sites": [["Sr", "4i", 0.2503, 0, 0.7503], ["Ti", "2a", 0, 0, 0], ["V", "2d", 0, 0.5, 0.5], ["O", "4i", 0.2493, 0, 0.2552], ["O", "8j", 0.0031, 0.2519, 0.749]], "relaxed_in": "r²SCAN+U (U = 1.4 eV on Ti and 1 eV on V)", "starting_structure": "a calculated one from the Alexandria database"}, "values": {"filled_shells": {"Ti 3d": {"electrons_per_atom": 2.0, "centre_eV": -4.72, "lower_mark_eV": -5.9, "upper_mark_eV": -2.8}, "V 3d": {"electrons_per_atom": 2.9, "centre_eV": -4.05, "lower_mark_eV": -5.8, "upper_mark_eV": -0.3}, "O 2p": {"electrons_per_atom": 5.1, "centre_eV": -3.74, "lower_mark_eV": -5.6, "upper_mark_eV": -2.0}}, "shares_within_0.3_eV_of_the_valence_band_top_percent": {"V 3d": 63, "O 2p": 30, "Ti 3d": 3, "Sr 4d": 2, "the rest": 2}, "shares_within_0.3_eV_of_the_conduction_band_bottom_percent": {"V 3d": 65, "Ti 3d": 24, "O 2p": 8, "Sr 4d": 2, "the rest": 1}, "shares_of_the_highest_filled_state_percent": {"V 3d": 62, "O 2p": 33, "Sr 4d": 2, "the rest": 2}, "shares_of_the_lowest_empty_state_percent": {"V 3d": 65, "Ti 3d": 29, "O 2p": 4, "Sr 4d": 3}}, "ground_state": {"method": "r²SCAN+U", "program": "our DFT code", "energy_above_hull_meV_per_atom": 9, "magnetic_order": "antiferromagnetic"}, "notes_on_the_results": {"notes": ["The remaining notes are on the crystal's structure and ground state.", "The crystal's structure is within 0.1 Å of space group Fm-3m.", "The crystal's relaxation began in space group Fm-3m with 10 atoms in the primitive cell, and didn't keep that symmetry.", "The electrons with a U may settle in several states, and this is the lowest that a search found in this cell."]}, "run_times": {"this_property": ["Our DFT code, r²SCAN+U single point with density of states, 2 runs (20 atoms, 7×7×7 k-mesh, 13×13×13 k-mesh for the density of states, spin-polarised): 3.4 to 4.2 min each on 16 vCPUs (AMD EPYC).", "Of these, the runs added for the analysis of the shells (methods run: r²SCAN+U) used 68 vCPU-minutes.", "Of these, the runs added for the analysis of the band edges (methods run: r²SCAN+U) used 54 vCPU-minutes.", "A calculation may also rest on runs that weren't added for it."]}}